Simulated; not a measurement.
{"formula": "HfTi3Zn2", "space_group": "P4/mmm", "property": "plasma frequency and Fermi velocity", "method": {"name": "r²SCAN", "program": "The DFT code and BoltzTraP2 26.3.1", "known_error": "In our tests on 28 metals, its plasma frequencies missed the measured ones by 13% in the median and were mostly too high, most of all in the magnets Fe and FeSn, at 1.7 and 2.6 times the measured."}, "notes": ["BoltzTraP2 interpolated the bands from 198 irreducible k-points. The sums over the Fermi surface are at 300 K, without spin–orbit coupling. The plasma frequency is Drude's, unscreened. All electrons are taken to have one mean free path λ, which isn't calculated. Correlations that make electrons heavier are left out.", "These are the figures of the magnetic order that is given, and can change much with that order.", "The remaining notes are on the crystal's structure and ground state.", "r²SCAN can give a metal moments that are too large, or that the real one lacks, and can choose the wrong order."], "caution": "The crystal's structure or ground state is in some doubt; see the notes after the results.", "values": {"plasma_frequency_eV": 3.16, "rms_fermi_velocity_1e5_m_per_s": 2.76, "resistivity_times_mean_free_path_1e-16_ohm_m2": 15.7, "lowest_plasma_frequency_eV": 1.66, "highest_plasma_frequency_eV": 3.69, "resistivity_times_mean_free_path_along_best_axis_1e-16_ohm_m2": 12.0, "resistivity_times_mean_free_path_along_worst_axis_1e-16_ohm_m2": 41.5, "spin_polarisation_of_current_percent": -7}, "structure": {"cell": {"a": 3.002, "c": 11.269}, "sites": [["Hf", "1a", 0, 0, 0], ["Ti", "1d", 0.5, 0.5, 0.5], ["Ti", "2h", 0.5, 0.5, 0.1881], ["Zn", "2g", 0, 0, 0.3444]], "relaxed_in": "r²SCAN", "starting_structure": "a calculated one from the Alexandria database"}, "ground_state": {"method": "r²SCAN", "program": "dft", "energy_above_hull_meV_per_atom": 53, "magnetic_order": "ferromagnetic", "kind_of_order_is_decided_in_this_method": false}, "notes_on_the_results": {"notes": ["The plasma frequency is 3.69 eV in the ab plane and 1.66 along c, with a root mean square of 3.16.", "The resistivity times λ is 12.0 × 10⁻¹⁶ Ω m² in the ab plane and 41.5 along c, with a harmonic mean of 15.7.", "The mean plasma frequency is 2.16 eV for the majority spin and 2.31 eV for the minority spin, which add in squares. In these sums the two spins have 0.50 and 0.35 states per eV and atom, with root-mean-square velocities of 2.46 and 3.15 × 10⁵ m/s. With one relaxation time, the current's spin polarisation is 7%, in favour of the minority spin.", "The remaining notes are on the crystal's structure and ground state.", "Another structure of this formula, one from OQMD in space group P4mm, lies 41 meV per atom below the crystal.", "The magnetic order is undecided, since the lowest states are too close to rank with confidence."]}, "run_times": {"this_property": ["r²SCAN single point with band energies (6 atoms, 864 k-points, bands at 84 k-points, spin-polarised): 69 s on 4 vCPUs (Intel Xeon).", "r²SCAN single point with band energies, 2 runs (6 atoms, 864 k-points, spin-polarised): 23 s (bands at 320 k-points) and 41 s (bands at 198 k-points) on 16 vCPUs (Intel Xeon).", "BoltzTraP2, band interpolation and Boltzmann transport, 2 runs (6 atoms): 5 s (10 bands, 84 irreducible k-points) and 6 s (11 bands, 198 irreducible k-points) on 4 vCPUs (Intel Xeon).", "Together these used 22 vCPU-minutes."]}}